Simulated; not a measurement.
{"formula": "K3AtBr2", "space_group": "P-3m1", "property": "band gap", "method": {"name": "HSE06, without phonons or spin–orbit coupling, but for the values that name the coupling", "program": "dft", "known_error": "We have no test against measurement on compounds of At, and in our tests on ten ionic halides to which it gave 4 to 6 eV, HSE06 was 1.1 to 2.6 eV narrower than the measured band gap."}, "notes": ["The change that spin–orbit coupling makes to the gap is from HSE06 made self-consistent with it.", "The remaining notes are on the crystal's structure and ground state.", "Nearly all the compounds of At from which the hull is built are copies of like elements' compounds, so a missing competing phase is likelier than usual.", "Spin–orbit coupling, left out unless a result names it, is strong in At. In our r²SCAN tests it raised four astatides' formation energies by 0.2 eV per At atom, lowered KAtF₄'s by as much, and narrowed the astatides' gaps by up to 0.9 eV."], "values": {"band_gap_eV": 4.05, "gap_type": "direct", "valence_top_at": "Γ", "conduction_bottom_at": "Γ", "least_direct_gap_eV": 4.05, "band_gap_with_spin_orbit_eV": 3.14, "least_direct_gap_with_spin_orbit_eV": 3.14}, "structure": {"cell": {"a": 4.77, "c": 11.718}, "sites": [["K", "1a", 0, 0, 0], ["K", "2d", "1/3", "2/3", 0.3105], ["At", "1b", 0, 0, 0.5], ["Br", "2d", "1/3", "2/3", 0.8448]], "relaxed_in": "r²SCAN+rVV10", "starting_structure": "a guess, made by putting other elements into another crystal's structure, with its cell estimated from like compounds, by learned potentials and a fit to DFT's volumes"}, "ground_state": {"method": "r²SCAN+rVV10", "program": "dft", "energy_above_hull_meV_per_atom": 9, "band_gap_eV": 3.6, "band_gap_with_spin_orbit_eV": 2.76, "magnetic_order": "none"}, "run_times": {"this_property": ["HSE06 single point with band energies (6 atoms, 36 k-points, bands at 2 k-points): 13 s on 16 vCPUs (AMD EPYC).", "HSE06 single point (6 atoms, 36 k-points): 9 s on 16 vCPUs (Intel Xeon).", "HSE06+SOC single point (6 atoms, 36 k-points): 43 s on 16 vCPUs (AMD EPYC).", "Together these used 17 vCPU-minutes."]}}